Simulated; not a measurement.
{"formula": "LaAg", "space_group": "Pm-3m", "property": "the elastic constants, and the bulk, shear and Young's moduli, in a hybrid", "method": {"name": "small strains in a hybrid, starting from the crystal as relaxed in B3LYP", "program": "dft", "run_in": "B3LYP", "as_run": ["The DFT code strained the relaxed crystal in B3LYP. Its stresses are corrected for a coarse k-mesh by runs of r²SCAN. r²SCAN has next to no gap there, so that correction is rough. With unscreened exchange a metal's shear constants may be further off."], "in_general": "The crystal is strained slightly along each independent direction, in the hybrid that relaxed it and its own magnetic order. Each cell's atoms are relaxed on a coarse k-mesh, and r²SCAN's change of stress on a fine one corrects for that, except in a magnetic or correlated insulator, or where a strain nearly closes r²SCAN's gap. The moduli are Hill's means at 0 K. The DFT code relaxes the crystal and each strained cell's atoms, and gives the stresses. Our own scripts combine them and fit the constants."}, "caution": "Some of these results are doubtful; see the notes after them.", "values": {"bulk_modulus_in_GPa": 49, "shear_modulus_in_GPa": 19, "Young's_modulus_in_GPa": 52}, "structure": {"cell": {"a": 3.897}, "sites": [["La", "1a", 0, 0, 0], ["Ag", "1b", 0.5, 0.5, 0.5]], "relaxed_in": "B3LYP", "starting_structure": "a calculated one from the Materials Project"}, "notes_on_the_results": {"notes": ["The DFT code strained the relaxed crystal in B3LYP. Its stresses are corrected for a coarse k-mesh by runs of r²SCAN. r²SCAN has next to no gap there, so that correction is rough. With unscreened exchange a metal's shear constants may be further off.", "Elastic constants in GPa (atoms relaxed under strains of about 2%): C₁₁ = 72.8, C₁₂ = 37.8, C₄₄ = 20.8.", "A polycrystal, by Hill's mean: bulk modulus 49.5 GPa, shear modulus 19.4 GPa, Young's modulus 51.6 GPa, Poisson's ratio 0.33.", "With 1,331 k-points on the coarse mesh in place of 686, the bulk and shear moduli are 49.4 and 18.8 GPa, and single strains' stiffnesses move by up to 12%.", "Held at the hybrid's lattice and not its own, and with its atoms relaxed, r²SCAN gives a bulk modulus of 42.1 GPa and a shear modulus of 16.3 GPa."], "on_the_method": {"caveats": ["With 1,331 k-points on the coarse mesh in place of 686, the bulk and shear moduli are 49.4 and 18.8 GPa, and single strains' stiffnesses move by up to 12%."]}}, "run_times": {"this_calculation": ["r²SCAN relaxation in a fixed cell for the elastic constants (2 atoms, 21×21×21 k-mesh, 1 step): 9 s on 4 vCPUs (AMD EPYC).", "r²SCAN relaxation in a fixed cell for the elastic constants, 2 runs (2 atoms, 21×21×21 k-mesh, 1 step): 17 to 23 s each on 16 vCPUs.", "B3LYP relaxation in a fixed cell for the elastic constants, 2 runs (2 atoms, 686 k-points, 1 step): 35 to 59 s each on 16 vCPUs.", "r²SCAN single point for the elastic constants, 6 runs (2 atoms): from 3 s (686 k-points) to 50 s (21×21×21 k-mesh) on 4 vCPUs, summing to 90 s.", "B3LYP single point for the elastic constants, 2 runs (2 atoms, 11×11×11 k-mesh): 2.6 to 2.7 min each on 16 vCPUs (AMD EPYC).", "Together these used 2.1 vCPU-hours."]}}